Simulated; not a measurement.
{"formula": "Y3Au2Ga4", "space_group": "C2/m", "property": "plasma frequency and Fermi velocity", "method": {"name": "r²SCAN", "program": "The DFT code and BoltzTraP2 26.3.1", "known_error": "In our tests on 28 metals, its plasma frequencies missed the measured ones by 13% in the median and were mostly too high, most of all in the magnets Fe and FeSn, at 1.7 and 2.6 times the measured."}, "notes": ["BoltzTraP2 interpolated the bands from 2664 irreducible k-points. The sums over the Fermi surface are at 300 K, without spin–orbit coupling. The plasma frequency is Drude's, unscreened. All electrons are taken to have one mean free path λ, which isn't calculated. Correlations that make electrons heavier are left out."], "values": {"plasma_frequency_eV": 3.13, "rms_fermi_velocity_1e5_m_per_s": 4.96, "resistivity_times_mean_free_path_1e-16_ohm_m2": 26.7, "lowest_plasma_frequency_eV": 2.61, "highest_plasma_frequency_eV": 3.89, "resistivity_times_mean_free_path_along_best_axis_1e-16_ohm_m2": 17.1, "resistivity_times_mean_free_path_along_worst_axis_1e-16_ohm_m2": 38.4}, "structure": {"cell": {"a": 10.651, "b": 4.46, "c": 8.423, "beta": 111.62}, "sites": [["Y", "2a", 0, 0, 0], ["Y", "4i", 0.3268, 0, 0.3446], ["Au", "4i", 0.3975, 0, 0.7282], ["Ga", "4i", 0.0267, 0, 0.3644], ["Ga", "4i", 0.2587, 0, 0.9243]], "relaxed_in": "r²SCAN", "starting_structure": "a calculated one from the Alexandria database"}, "ground_state": {"method": "r²SCAN", "program": "dft", "energy_above_hull_meV_per_atom": 24, "magnetic_order": "none"}, "notes_on_the_results": {"notes": ["The plasma frequency is 3.89 eV at 5° from the normal to the bc plane, 2.73 at 5° from c and 2.61 along b, with a root mean square of 3.13. On their own k-mesh, these sums have 0.32 states per eV and atom at the Fermi level.", "The resistivity times λ is 17.1 × 10⁻¹⁶ Ω m² at 10° from the normal to the bc plane, 35.9 at 10° from c and 38.4 along b, with a harmonic mean of 26.7."]}, "run_times": {"this_property": ["r²SCAN single point with band energies, 8 runs (9 atoms, 240 k-points): from 11 s (bands at 134 k-points) to 31 s (bands at 1,332 k-points) on 16 vCPUs (AMD EPYC), summing to 2.9 min.", "BoltzTraP2, band interpolation and Boltzmann transport, 4 runs (9 atoms, 5 bands): from 4 s (134 irreducible k-points) to 49 s (2,664 irreducible k-points) on 4 vCPUs (AMD EPYC), summing to 65 s.", "Together these used 50 vCPU-minutes."]}}